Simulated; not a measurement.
{"formula": "Am5CmN6", "space_group": "C2/m", "property": "Bader charges", "method": {"name": "r²SCAN, with Bader's analysis of the density", "program": "our DFT code", "known_error": "In our tests on over 100 crystals, our DFT code's and VASP's mean charges of an element differed by 0.01 e in the median, and by about 0.3 e at most, in perchlorates, where our DFT code's match a calculation with all the electrons."}, "notes": ["A Bader charge is not an oxidation state: in a salt it's usually smaller, and in an alloy it also counts how the atoms share the space.", "Our own script averages the atoms' charges, and gives any maximum of the density on a bond between two like atoms of a non-metal or metalloid to those atoms.", "Electrons between the atoms, as in an electride, count as an atom's unless the density has a maximum there.", "The values leave out spin–orbit coupling.", "The remaining notes are on the crystal's structure and ground state.", "Nearly all the compounds of Am and Cm from which the hull is built are copies of like elements' compounds, so a missing competing phase is likelier than usual.", "A partly filled 5f shell has several states in r²SCAN, and a calculation can end in one that is up to 0.1 eV per atom above the lowest, with another gap and another ranking of the magnetic orders. In our tests, r²SCAN's volumes for metals with moments on americium ran from 4 to 15% too large. In our tests against measurement, r²SCAN bound trivalent americium too weakly, by about 0.8 eV for each Am atom, and tetravalent by 0.4. So it can make americium divalent where it really isn't.", "The ground state's moments on americium are the spins alone, without the orbital moments that spin–orbit coupling brings. In trivalent americium, the usual kind, the orbital moment cancels the spin, so americium may really have no moment.", "DFT can miss strong correlation in the 5f bands of americium, so the real states at the Fermi level may be quite different.", "r²SCAN can give a metal moments that are too large, or that the real one lacks, and can choose the wrong order."], "caution": "The crystal's structure or ground state is in some doubt; see the notes after the results.", "values": {"mean_charges_e": {"Am": 1.64, "Cm": 1.72, "N": -1.65}, "mean_basin_volumes_Å3": {"Am": 18.0, "Cm": 17.7, "N": 13.4}}, "structure": {"cell": {"a": 6.132, "b": 10.617, "c": 6.131, "beta": 109.48}, "sites": [["Am", "2a", 0, 0, 0], ["Am", "4g", 0, 0.3328, 0], ["Am", "4h", 0, 0.1666, 0.5], ["Cm", "2d", 0, 0.5, 0.5], ["N", "4i", 0.2491, 0, 0.7519], ["N", "8j", 0.2489, 0.1679, 0.2491]], "relaxed_in": "r²SCAN", "starting_structure": "a guess, made by putting other elements into another crystal's structure, with its cell estimated from like compounds, by learned potentials and a fit to DFT's volumes"}, "ground_state": {"method": "r²SCAN", "program": "our DFT code", "energy_above_hull_meV_per_atom": 0, "magnetic_order": "ferromagnetic"}, "notes_on_the_results": {"notes": ["The remaining notes are on the crystal's structure and ground state.", "Spin–orbit coupling takes the ground state's density of states at the Fermi level from 0.83 to 1.14 per eV per atom. So large a change may come from a sharp peak, and is then unreliable."]}, "run_times": {"this_property": ["Our DFT code, r²SCAN single point with Bader charges (12 atoms, 8×8×8 k-mesh, spin-polarised): 3.5 min on 16 vCPUs (Intel Xeon)."]}}